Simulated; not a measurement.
{"step": "MoH2Cp2* + H* → MoHCp2* + H2*", "covered_by": "H*, 12 in the cell, or 7.3 a nm²", "abbreviations": {"Cp": "cyclopentadienyl, C5H5"}, "face": "tetragonal MoSi₂(112)", "about": "Part of a network of reactions for the thermal atomic layer deposition of MoSi2 on itself. The slab was cut from the crystal at rev-vdW-DF2's lattice (a = 3.215, c = 7.867 Å), and is 8.3 Å thick, with its lowest 57% of atoms held and Si outermost. In rev-vdW-DF2 it had the lowest surface energy of 19 endings of 9 low-index faces that aren't polar, each in its smallest cell, at chemical potentials midway between those of the film's equilibria with its two neighbouring solids. In rev-vdW-DF2's tests of this slab with Cl, CO and an adatom, a finer k-mesh than the energies' moved an energy of adsorption by up to 0.02 eV (1.8%), a wider cell (where the site was the same) by 0.03 eV (2.3%), and more held layers by 0.09 eV (7.4%), where the percentages are of those energies' mean size. Its outer atoms shift off their symmetric places, in patterns that lie within 0.02 eV a cell of one another. The film is taken to be this form of the crystal, though it may grow in another, or be amorphous.", "method": "Plane-wave PAW DFT in our DFT code. rev-vdW-DF2 made the structures and vibrations, from starts that learned potentials proposed, and r²SCAN+rVV10, optB88-vdW and RPBE are single points on those structures. optB88-vdW is close kin to rev-vdW-DF2, so their agreement shows little. RPBE has no dispersion, so it binds large fragments too weakly, to the slab and to each other. A star marks what is adsorbed. Energies are electronic, with no zero-point energy unless they say so. PET-MAD ran with D3 dispersion. The slab is Mo32Si80, with its lowest 64 atoms held, in a cell of 1.65 nm² by 27.5 Å, with a dipole correction. Its k-mesh is 2×2 shifted for structures and 2×2 shifted for energies, which are extrapolated from a Gaussian smearing of 0.2 eV. Each energy had a search for lower electronic states. rev-vdW-DF2's also tested for a magnet, and the other methods have spin only where it found one. In a bond or a structure the slab's atoms are marked (s) and the layer's (l), and z is from the slab's highest atom under the layer alone. Atoms count as bonded within 1.22 times the sum of their covalent radii plus 0.1 Å, and hollows of different stacking aren't told apart. Wavenumbers are with the slab held still, so by the reduced mass the stretch of a bond to one of its atoms is too low, by up to about half where that atom is much the lighter. The layer is held still too, so the stretch of a heavy atom's bond to one of its light atoms can be several times too low. The layer's copies are spectators, and whatever the equation names is added to them. Every structure has that same count, which stay whole on the slab but are arranged anew, and its energy is taken against the layer alone, as its own search arranged it, which needn't be the lowest way. What is added can squeeze the spectators into the rest of a small cell, which can cost more than on a wide face at this coverage. Only a metal atom that is added, bare or in a complex, may bond to spectators, and not if one of its ligands is their like. Any other bond to one counts as another species, and so as another step. Whether such a layer would form, or last at a process's temperature, isn't tested here. Each reactant and product is at its lowest found, in a cell of its own with the whole layer. But MoH2Cp2* was sought by landing the free molecule, so a lower form may lie behind a barrier. A path may pass through such a form, and the values still count from the given one.", "the_layer_alone_in_rev-vdW-DF2": {"copies_by_their_bonds": {"H to 1 Si": 8, "H to 1 Mo and 1 Si": 4}}, "search": "The learned potential PET-MAD began 18 scans and 40 guesses with the bonds half made, tried tops in 64 further arrangements of the spectators, and refined the lowest. DFT tried 3 of its lowest paths, and a lower one may exist. Moves between sites, of the spectators too, are taken to be faster than the step.", "known_errors": ["Against 15 barriers of small molecules on Ru, Rh, Ir and NiAl, derived from measurements (three are those of functionals that match molecular beams, one of them RPBE), the mean absolute error was 0.41 eV (46% of the mean size) in rev-vdW-DF2, 0.50 (55%) in r²SCAN+rVV10, 0.35 (39%) in optB88-vdW and 0.16 (18%) in RPBE. On average rev-vdW-DF2 put the 7 from the gas 0.56 eV (77%) too low, the 5 splittings on the surface 0.29 eV (31%) too low and the 3 recombinations 0.28 eV (22%) too high. In rev-vdW-DF2, 29 differences between them of over 0.2 eV (0.87 on average) were 58% off, and 86% had the right sign. So rev-vdW-DF2 missed our pass mark (0.2 eV and 25%, with differences under 50% off and 85% right in sign). RPBE met it. Trends between faces are barely tested. No measured case had a halogen, a precursor or a large ligand, or was on Mo or a silicide.", "In all 26 whole reactions that were checked against tabulated enthalpies (of metal halides, carbonyls and RuO₄), all four methods put the way from the gaseous precursor to the film too far uphill, by a mean 1.6 to 1.9 eV a molecule (47% to 57% of the mean size). Their spread doesn't show this error, and how it's shared among the steps is unknown.", "That check is of clean faces. Among spectators only two values were checked, water's binding among O on Ru and CO's barrier to burning among O on Rh (with 0.44 of a layer, against the measured 0.5), and the mean absolute error was 0.18 eV (20% of the mean size) in rev-vdW-DF2, 0.33 (37%) in r²SCAN+rVV10, 0.18 (21%) in optB88-vdW and 0.27 (30%) in RPBE. These are too few for a pass.", "A lower arrangement may exist. A fragment that is no step's reactant has seldom had such a start.", "Of 161 random states and tops on covered faces, a search twice as long from another seed found one lower by over 0.1 eV for 29 (18%), by 1.12 eV at most, and only a higher one for 25. It found one for 1 of the 2 that had none.", "In 14 random cases with no spin in the narrower cells, VASP's r²SCAN+rVV10 gave the saddles' heights over their two ends within 0.008 eV of this program's on average (1.0% of their mean size), and 0.04 eV at worst."], "outcome": "The top is a saddle that was converged on DFT's forces, with a negative curvature along its mode. DFT relaxations from its two sides gave the structures before and after it. Those could stop at 0.05 eV/Å, so either may be a shelf and no true minimum.", "top_above_the_reactants_eV": {"covered": {"rev-vdW-DF2": 1.04, "r²SCAN+rVV10": 1.22, "optB88-vdW": 1.03, "RPBE": 1.06, "range": "0.19 eV, 17% of their mean size (0.19 eV without RPBE)"}}, "rise_of_the_top_from_the_clean_face_eV": {"rev-vdW-DF2": 0.27, "r²SCAN+rVV10": 0.27, "optB88-vdW": 0.31, "RPBE": 0.5, "range": "0.23 eV, 68% of their mean size (0.04 eV without RPBE)", "signs": "agree"}, "rates": {"about": "By transition-state theory, at kT/h over the highest in free energy of the top and the two sides, with no tunnelling, diffusion or count of equivalent paths. Where two fragments meet, a constant is per site, and is to be multiplied by both coverages. The adsorbate's atoms vibrate harmonically on a rigid slab, with imaginary modes and those under 50 cm⁻¹ raised to that, which understates the entropy of what is loosely bound. They leave out the layer's own vibrations and the entropy of its arrangements. The products apart have no energy here, so no rise to them is counted.", "°C": [200, 300, 400], "forward": {"rev-vdW-DF2_zero_point_change_to_the_top_eV": -0.05, "rev-vdW-DF2_prefactor_over_the_top_at_300_°C_per_s": "3.2e+12", "log10_rate_constant_per_s": {"rev-vdW-DF2": [1.9, 3.8, 5.1], "r²SCAN+rVV10": [-0.1, 2.2, 3.7], "optB88-vdW": [2.0, 3.9, 5.2], "RPBE": [1.7, 3.6, 5.0], "range": [2.1, 1.7, 1.5], "range_without_RPBE": [2.1, 1.7, 1.5]}}}, "in_rev-vdW-DF2": {"apart": {"MoH2Cp2*": "Mo to 1 Si; H to 1 Si", "H*": "H to 1 Mo"}, "along_the_path": {"before": {"eV_against_the_top_on_the_structures_mesh": -0.58, "parting_Mo1–H22_Å": 1.7, "forming_H22–H24_Å": 2.42, "bonded": "Mo to 1 Si; H to 1 Si"}, "top": {"eV_against_the_top_on_the_structures_mesh": 0.0, "parting_Mo1–H22_Å": 2.11, "forming_H22–H24_Å": 0.89, "bonded": "Mo to 1 Si"}, "after": {"eV_against_the_top_on_the_structures_mesh": -0.77, "parting_Mo1–H22_Å": 4.39, "forming_H22–H24_Å": 0.75, "bonded": "Mo to 1 Si"}}, "at_the_top": {"bonds_to_the_slab_Å": {"Mo1–Si(s)": [2.81]}, "own_bonds_Å": {"Mo1–C2": 2.28, "Mo1–C4": 2.29, "C2–C4": 1.43, "Mo1–C6": 2.32, "C4–C6": 1.42, "Mo1–C8": 2.32, "C6–C8": 1.43, "Mo1–C10": 2.3, "C2–C10": 1.43, "C8–C10": 1.42, "Mo1–C12": 2.31, "Mo1–C14": 2.29, "C12–C14": 1.43, "Mo1–C16": 2.29, "C14–C16": 1.43, "Mo1–C18": 2.32, "C16–C18": 1.43, "Mo1–C20": 2.34, "C12–C20": 1.43, "C18–C20": 1.42, "Mo1–H22": 2.11, "Mo1–H23": 1.72}, "bader_charge_e": 0.21, "bader_charges_e": {"Mo1": 1.17, "C2": -0.13, "C4": -0.13, "C6": -0.1, "C8": -0.12, "C10": -0.13, "C12": -0.12, "C14": -0.13, "C16": -0.13, "C18": -0.13, "C20": -0.1}, "work_function_eV": {"the_layer_alone": 4.85, "with_it": 3.52}, "wavenumbers_cm-1": "182i 37 53 62 69 78 84 104 183 204 302 329 342 351 404 418 461 503 585 588 592 595 759 777 784 800 807 808 821 823 826 833 845 853 877 889 900 908 912 950 984 985 999 1003 1039 1044 1046 1048 1110 1112 1234 1236 1346 1353 1360 1362 1399 1399 1411 1414 1771 2076 3113 3114 3127 3129 3140 3144 3150 3152 3160 3163", "to_the_nearest_spectators_Å": ["H24–H(l) 2.53", "C20–H(l) 2.66", "C8–H(l) 2.70"], "structure_Å": "Mo1 0.00 0.00 2.88; C2 -0.69 -1.31 4.61; H3 -0.35 -1.15 5.63; C4 -1.86 -0.72 4.02; H5 -2.56 -0.04 4.49; C6 -1.95 -1.24 2.69; H7 -2.72 -0.99 1.96; C8 -0.85 -2.12 2.47; H9 -0.64 -2.65 1.54; C10 -0.07 -2.17 3.65; H11 0.83 -2.76 3.80; C12 0.94 2.07 2.52; H13 0.70 2.67 1.64; C14 0.24 2.10 3.76; H15 -0.59 2.75 4.01; C16 0.91 1.18 4.63; H17 0.64 0.97 5.66; C18 2.00 0.58 3.91; H19 2.68 -0.18 4.28; C20 2.02 1.15 2.61; H21 2.71 0.89 1.81; H22 1.42 -1.10 1.77; H23 -1.09 0.82 1.84; H24 1.98 -1.42 1.16; Si(s) -0.15 0.04 0.08; H(l) 3.48 -3.42 1.49; H(l) 3.49 3.06 1.48; H(l) -2.90 -3.58 1.48"}}, "notes": ["Some of the clean face's values are from a cell of another width."], "doubts": ["Some of these results are doubtful; see the notes after them."], "notes_on_the_results": {"doubts": ["MoH2Cp2*, with the layer, moves an atom of the slab by about 0.76 Å, so it doesn't simply lie on the face as that was cut."]}, "run_times": ["a search for a fragment's layers with the learned potential PET-MAD (151 atoms): 2,622 s on 16 vCPUs (AMD EPYC).", "anneals by molecular dynamics, and relaxations with a learned potential, and not DFT (124 atoms): 107 s on one shared H100.", "relaxations with a learned potential, and not DFT (124 atoms): 2 s on one shared H100.", "rev-vdW-DF2 relaxation of a slab in our DFT code, 5 runs (124 atoms): 69 to 151 s each on 16 vCPUs (AMD EPYC, Intel Xeon).", "rev-vdW-DF2 single point on a slab in our DFT code, with a search for lower electronic states, 4 runs (124 to 148 atoms): 38 to 764 s each on 16 vCPUs (AMD EPYC, Intel Xeon).", "a search for a fragment's poses with the learned potential PET-MAD (135 atoms): 1,533 s on 16 vCPUs (AMD EPYC).", "a search for a step's saddles with the learned potential PET-MAD, 2 runs (136 to 148 atoms): 1,858 to 3,866 s each on 16 vCPUs (AMD EPYC, Intel Xeon).", "a search for a fragment's poses among spectators with the learned potential PET-MAD (147 atoms): 1,384 s on 16 vCPUs (AMD EPYC).", "rev-vdW-DF2 search for a saddle and its ends in our DFT code, with the learned potential PET-MAD choosing the steps (148 atoms): 2,296 s on 16 vCPUs (AMD EPYC).", "r²SCAN+rVV10 single point on a slab in our DFT code, with a search for lower electronic states, 2 runs (124 to 148 atoms): 98 to 110 s each on 16 vCPUs (AMD EPYC).", "optB88-vdW single point on a slab in our DFT code, with a search for lower electronic states, 2 runs (124 to 148 atoms): 36 to 132 s each on 16 vCPUs (AMD EPYC, Intel Xeon).", "RPBE single point on a slab in our DFT code, with a search for lower electronic states, 2 runs (124 to 148 atoms): 22 to 34 s each on 16 vCPUs (AMD EPYC).", "rev-vdW-DF2 force constants of an adsorbate by finite differences in our DFT code, 4 runs (148 atoms): 821 to 1,323 s each on 16 vCPUs (AMD EPYC)."]}